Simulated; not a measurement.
{"formula": "Ta4W3", "space_group": "Cm", "property": "plasma frequency and Fermi velocity", "method": {"name": "r²SCAN", "program": "The DFT code and BoltzTraP2 26.3.1", "known_error": "In our tests on 28 metals, its plasma frequencies missed the measured ones by 13% in the median and were mostly too high, most of all in the magnets Fe and FeSn, at 1.7 and 2.6 times the measured."}, "notes": ["BoltzTraP2 interpolated the bands from 3596 irreducible k-points. The sums over the Fermi surface are at 300 K, without spin–orbit coupling. The plasma frequency is Drude's, unscreened. All electrons are taken to have one mean free path λ, which isn't calculated. Correlations that make electrons heavier are left out."], "values": {"plasma_frequency_eV": 6.1, "rms_fermi_velocity_1e5_m_per_s": 5.7, "resistivity_times_mean_free_path_1e-16_ohm_m2": 8.19, "lowest_plasma_frequency_eV": 5.04, "highest_plasma_frequency_eV": 7.12, "resistivity_times_mean_free_path_along_best_axis_1e-16_ohm_m2": 5.83, "resistivity_times_mean_free_path_along_worst_axis_1e-16_ohm_m2": 12.1}, "structure": {"cell": {"a": 10.271, "b": 3.221, "c": 7.266, "beta": 98.2}, "sites": [["Ta", "2a", 0, 0, 0], ["Ta", "2a", 0.14, 0, 0.4317], ["Ta", "2a", 0.2801, 0, 0.8462], ["Ta", "2a", 0.7203, 0, 0.1451], ["W", "2a", 0.4274, 0, 0.2875], ["W", "2a", 0.5655, 0, 0.7122], ["W", "2a", 0.8603, 0, 0.568]], "relaxed_in": "r²SCAN", "starting_structure": "a calculated one from the Alexandria database"}, "ground_state": {"method": "r²SCAN", "program": "dft", "energy_above_hull_meV_per_atom": 15, "magnetic_order": "none"}, "notes_on_the_results": {"notes": ["The plasma frequency is 7.12 eV along b, 5.98 at 11° from c and 5.04 at 11° from the normal to the bc plane, with a root mean square of 6.10. On their own k-mesh, these sums have 0.74 states per eV and atom at the Fermi level.", "The resistivity times λ is 5.83 × 10⁻¹⁶ Ω m² along b, 8.94 at 15° from c and 12.1 at 15° from the normal to the bc plane, with a harmonic mean of 8.19."]}, "run_times": {"this_property": ["r²SCAN single point with band energies, 9 runs (7 atoms, 384 k-points): from 10 s (bands at 482 k-points) to 72 s (bands at 1,199 k-points) on 16 vCPUs, summing to 4.3 min.", "BoltzTraP2, band interpolation and Boltzmann transport, 3 runs (7 atoms): from 8 s (9 bands, 162 irreducible k-points) to 13 s (10 bands, 1,234 irreducible k-points) on 4 vCPUs (AMD EPYC), summing to 31 s.", "BoltzTraP2, band interpolation and Boltzmann transport (7 atoms, 10 bands, 3,596 irreducible k-points): 36 s on 32 vCPUs (Intel Xeon).", "Together these used 91 vCPU-minutes."]}}